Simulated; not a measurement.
{"fragment": "SiH2", "formula": "SiH2", "face": "IrSi(011)", "about": "Part of a network of reactions for the thermal atomic layer deposition of IrSi on itself. The slab was cut from the crystal at rev-vdW-DF2's lattice (a = 5.556, b = 3.295, c = 6.265 Å), and is 7.4 Å thick, with its lowest 50% of atoms held and Si outermost. In rev-vdW-DF2 it had the lowest surface energy, by only 1 to 3%, of 38 endings of 9 low-index faces that aren't polar, each in its smallest cell, at chemical potentials midway between those of the film's equilibria with its two neighbouring solids. In rev-vdW-DF2's tests of this slab with Cl, CO and an adatom, a finer k-mesh than the energies' moved an energy of adsorption by up to 0.03 eV (1.6%), and more held layers by 0.07 eV (4.1%), where the percentages are of those energies' mean size.", "method": "Plane-wave PAW DFT. rev-vdW-DF2 made the structures and vibrations, from starts that learned potentials proposed, and r²SCAN+rVV10, optB88-vdW and RPBE are single points on those structures. optB88-vdW is close kin to rev-vdW-DF2, so their agreement shows little, and RPBE has no dispersion, so it binds large fragments too weakly. A star marks what is adsorbed. Each fragment is alone in its cell on a clean face, where a film that grows is crowded and rough. Energies are electronic, with no zero-point energy unless they say so. The slab is Ir48Si48, with its lowest 48 atoms held, in a cell of 1.57 nm² by 22.5 Å, with a dipole correction. Its k-mesh is 2×2 shifted for structures and 2×2 shifted for energies, which are extrapolated from a Gaussian smearing of 0.2 eV. Each energy had a search for lower electronic states. rev-vdW-DF2's also tested for a magnet, and the other methods have spin only where it found one. Free molecules and solids were relaxed in rev-vdW-DF2 too, in cells and meshes of their own, and each method has one cutoff for them and the slab. Atoms count as bonded within 1.22 times the sum of their covalent radii plus 0.1 Å, and hollows of different stacking aren't told apart. Wavenumbers are with the slab held still, so by the reduced mass the stretch of a bond to one of its atoms is too low, by up to about half where that atom is much the lighter.", "search": "The learned potential PET-MAD relaxed 32 starts, which were made by docking it at random sites. It then tried 16 changes to the lowest. Another learned potential relaxed 96 more starts. DFT relaxed 5 of the proposed structures.", "known_errors": ["Against 9 binding energies of H, O and small molecules on Ru, Rh and Ir, derived from measurements, the mean absolute error was 0.33 eV (29% of the mean size) in rev-vdW-DF2, 0.49 (43%) in r²SCAN+rVV10, 0.33 (29%) in optB88-vdW and 0.29 (25%) in RPBE. In rev-vdW-DF2, all of them were too strong. RPBE's error is mostly that of NH₃ and two alkanes, which it binds too weakly or not at all. In rev-vdW-DF2, 7 differences between them of over 0.2 eV (0.61 on average) were 25% off, and 100% had the right sign. So rev-vdW-DF2 missed our pass mark (0.2 eV and 25%, with differences under 50% off and 85% right in sign). Trends between faces are barely tested. No measured case had a halogen, a precursor or a large ligand, or was on Mo or a compound.", "A random 75 early fragments were searched again, about three times as hard and from another seed. In rev-vdW-DF2 that found a state over 0.1 eV lower (3% of a mean formation energy) in 6 of them, by at most 0.8 eV. The larger ones among them had had about 50 to 65 starts on PET-MAD, where later ones have 112."], "first_starts_that_became_something_else_on_PET-MAD": {"2 H* + Si*": 9, "SiH* + H*": 3}, "formation_energy_eV": {"reaction": "SiH4(g) → SiH2* + H2(g)", "rev-vdW-DF2": -1.35, "r²SCAN+rVV10": -1.54, "optB88-vdW": -1.22, "RPBE": -0.88, "range": "0.66 eV, 53% of their mean size (0.32 eV without RPBE)", "signs": "agree"}, "in_rev-vdW-DF2": {"bonded": "Si to 2 Ir", "bonds_to_the_slab_Å": {"Si1–Ir(s)": [2.37, 2.38]}, "own_bonds_Å": {"Si1–H2": 1.5, "Si1–H3": 1.5}, "bader_charge_e": 0.75, "bader_charges_e": {"Si1": 2.05, "H2": -0.65, "H3": -0.65}, "work_function_eV": {"clean": 4.95, "with_it": 4.89}, "d_band_centre_of_the_bonded_atoms_when_clean_eV": -2.11, "largest_move_of_a_slab_atom_Å": 0.19, "wavenumbers_cm-1": "75 237 363 490 516 602 931 2094 2118", "poses_and_their_eV_above_it_on_the_structures_mesh": [["Si to 2 Ir", 0.0], ["Si to 2 Ir and 1 Si; H to 1 Ir", 0.4], ["Si to 2 Ir and 1 Si", 0.51]], "structure_Å": "Si1 0.00 0.00 1.35; H2 -0.46 -1.15 2.20; H3 0.53 1.06 2.27; Ir(s) 1.20 -0.42 -0.65; Ir(s) -1.42 0.60 -0.46"}, "doubts": ["Some of these results are doubtful; see the notes after them."], "notes_on_the_results": {"doubts": ["In DFT 1 of its 5 starts didn't stay whole, and the lowest of those became SiH* + H*, so this minimum may be a high and short-lived one, whose energy is no guide to how strongly the face binds it."]}, "run_times": ["a search for a fragment's poses with the learned potential PET-MAD (99 atoms): 176 s on 16 vCPUs (AMD EPYC).", "relaxations with a learned potential, and not DFT (99 atoms): 11 s on one shared H100.", "rev-vdW-DF2 relaxation of a slab, 6 runs (96 to 99 atoms): 55 to 463 s each on 16 vCPUs (AMD EPYC, Intel Xeon).", "rev-vdW-DF2 single point on a slab, with a search for lower electronic states, 3 runs (96 to 99 atoms): 24 to 241 s each on 16 vCPUs (AMD EPYC).", "r²SCAN+rVV10 single point on a slab, with a search for lower electronic states, 2 runs (96 to 99 atoms): 126 to 238 s each on 16 vCPUs (AMD EPYC, Intel Xeon).", "optB88-vdW single point on a slab, with a search for lower electronic states, 2 runs (96 to 99 atoms): 24 to 32 s each on 16 vCPUs (AMD EPYC).", "RPBE single point on a slab, with a search for lower electronic states, 2 runs (96 to 99 atoms): 22 to 79 s each on 16 vCPUs (AMD EPYC, Intel Xeon).", "rev-vdW-DF2 force constants of an adsorbate by finite differences in the DFT code (99 atoms): 387 s on 16 vCPUs (AMD EPYC)."]}